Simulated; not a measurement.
{"formula": "ZnAs2", "space_group": "P2_1/c", "property": "point defect", "of": {"defect": "Ge on As's site", "site": ["As", "4e", 0.3852, 0.5759, 0.7194]}, "method": {"name": "r²SCAN supercell at one k-point, searched from several starting structures in PBEsol, corrected for its size, and set against HSE06's band edges", "program": "VASP 6.6.1, with our DFT code for the band edges and the permittivity, and pydefect 0.10.1 for the correction", "known_error": "Twenty-four acceptors' levels were 0.26 eV from measured ones on average, and mostly too deep; formation energies were 0.5 eV off for Schottky and Frenkel pairs, nearly all in halides, and a like calculation of neutral oxygen vacancies was 0.8 eV off."}, "notes": ["Only the nearest neighbours are listed, so longer bonds may be left out."], "structure": {"cell": {"a": 9.274, "b": 7.69, "c": 8.015, "beta": 102.48}, "sites": [["Zn", "4e", 0.0817, 0.2493, 0.3946], ["Zn", "4e", 0.3888, 0.6002, 0.2232], ["As", "4e", 0.067, 0.7442, 0.8924], ["As", "4e", 0.2377, 0.5127, 0.4329], ["As", "4e", 0.2434, 0.5082, 0.9364], ["As", "4e", 0.3852, 0.5759, 0.7194]], "relaxed_in": "r²SCAN", "starting_structure": "a measured one from the Crystallography Open Database"}, "values": {"host_band_gap_eV": 0.91, "stable_charges": [0, -1], "transition_levels": [{"charges": "0/-1", "above_valence_band_eV": 0.03, "below_conduction_band_eV": 0.88, "kind": "shallow acceptor"}], "formation_energy_with_fermi_level_at_valence_band_top_eV": {"0": 1.11, "-1": 1.14}, "formation_energy_with_fermi_level_in_mid_gap_eV": 0.68, "growth_for_these_energies": {"favours_the_defect": "most", "chemical_potentials_from_elements_at_0_K_eV": {"Ge": -0.24, "As": -0.23}, "in_equilibrium_with": ["solid Zn₃As₂ from the Materials Project", "solid ZnGeAs₂ from the Materials Project"]}}, "ground_state": {"method": "r²SCAN", "program": "our DFT code", "energy_above_hull_meV_per_atom": 0, "magnetic_order": "none"}, "notes_on_the_results": {"notes": ["Charges from +1 to −1 were calculated, in a supercell of 48 atoms whose images lie 10.9 Å apart. There, at one mean-value k-point, away from Γ, VASP relaxed eight defect structures with PBEsol, and then, with r²SCAN, the best at each charge that the defect held. A relaxation stops, often at its first step in the second functional, once it is predicted to gain under 4 meV more in the first or 8 meV in the second, and that gain is counted. One that runs out of steps may have up to 50 meV left. The size correction (after Kumagai and Oba) uses a static permittivity of 11.2 to 12.5 by axis, from our DFT code's perturbation theory with r²SCAN. That functional gives this crystal a direct gap of only 0.52 eV, so the permittivity is a rough one, from a coarse k-mesh that avoids the points of high symmetry. Of three sites it is on the one that is lowest at a charge of −1, by 0.05 and 0.26 eV in PBEsol. Its other charges were started only there, and on another site its levels may differ. Of the four sites that As has, only three were calculated.", "Aligned by the mean electrostatic potential, HSE06's valence-band top lies 0.19 eV below r²SCAN's, and its conduction-band bottom 0.22 eV above r²SCAN's, whose gap is 0.51 eV with the supercell's settings. Unless it is said below, a deep level stays put while those edges move, so its depth changes by that edge's shift.", "The level (0/−1) is shallow: no deeper state of its hole was found by a search that began in PBEsol, and a hydrogen-like model with a calculated band mass of 0.3 free-electron masses binds it by roughly 0.03 eV.", "At a charge of −1, it has 2 Zn at 2.39 to 2.43 Å and 2 As at 2.46 Å, where As had 2 Zn at 2.45 to 2.49 Å and 2 As at 2.45 Å.", "The remaining notes are on the crystal's structure and ground state.", "At its size, the gap in r²SCAN is typically 20 to 40% too narrow, by our tests, and can be under half the real one."]}, "run_times": {"this_property": ["Our DFT code, r²SCAN single point (24 atoms, 3×3×3 k-mesh): 22 s on 4 vCPUs (AMD EPYC).", "Our DFT code, HSE06 single point with band energies (24 atoms, 30 k-points, bands at 2 k-points): 3.9 min on 32 vCPUs (AMD EPYC).", "Our DFT code, r²SCAN single point with band energies (24 atoms, 36 k-points, bands at 4 k-points): 10 s on 16 vCPUs (AMD EPYC).", "Our DFT code, r²SCAN DFPT permittivity and Born charges with their ground state (24 atoms, 18 k-points): 9.9 min on 16 vCPUs (AMD EPYC).", "Our DFT code, r²SCAN DFPT Γ-point phonons with their ground state (24 atoms, 18 k-points): 60 min on 16 vCPUs (AMD EPYC).", "pydefect, finite-size charge corrections, 7 runs: 2 to 3 s each on 4 vCPUs (AMD EPYC), summing to 15 s.", "Its runs, timed or not, include those on the perfect crystal, and any on an element, but not those behind its hull of competing phases."]}}